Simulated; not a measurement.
{"formula": "C16H16CdN6O8", "space_group": "P-1", "property": "orbital make-up of the electronic states", "method": {"name": "r²SCAN+rVV10, with Löwdin's projections of the states", "program": "our DFT code", "known_error": "In our tests on 61 crystals, our DFT code and VASP agreed within 0.05 eV on a centre and 1 point on a share nine times in ten, but another choice of orbitals often changes a share by 10 to 60% of itself, and typically moves a centre by 0.1 eV, or by 0.3 for an early metal's d and 0.7 for a metal's p."}, "notes": ["Our DFT code projects the states on free atoms' orbitals, made orthogonal by Löwdin's method, and our own script averages over energy, so counts and shares are approximate.", "A shell's centre is the mean energy of the middle 80% of its filled states, over all its element's atoms, and its marks are the means around their 10% and 90% points. Its count includes its share of the bonds, so a formally empty shell has one too.", "What a shell has below the lowest energy that is counted, as in the 2s bands of N, O and F, is left out, so its count can be short.", "In our tests against measurement (in arXiv:1505.05245 and arXiv:2007.11150), r²SCAN put the d states of Zn and Cd 1.6 to 3.2 eV too high.", "Energies are from the valence-band top, and states are counted down to −12 eV, or −17 for Cd 4d. A shell may have gaps between its marks, so its centre is a mean and needn't be a level. Weight in a distant band can pull a mark far out, and the centre too.", "The shares of the highest filled and the lowest empty state are means over any states that are degenerate with them. Those within 0.3 eV can differ, since a flatter band nearby can outweigh that state.", "The rest of the states lies in shells that aren't named, such as most elements' outer s, or in no orbital, as between the atoms. Most metals' empty p shells aren't projected on, so their neighbours' counts and shares take in part of that weight.", "The remaining notes are on the crystal's structure and ground state.", "The gap in r²SCAN+rVV10 is typically 20 to 30% too narrow, by our tests."], "values": {"filled_shells": {"Cd 4d": {"electrons_per_atom": 10.0, "centre_eV": -6.42, "lower_mark_eV": -7.6, "upper_mark_eV": -4.7}, "C 2p": {"electrons_per_atom": 2.7, "centre_eV": -5.1, "lower_mark_eV": -9.6, "upper_mark_eV": -1.4}, "O 2p": {"electrons_per_atom": 4.6, "centre_eV": -3.09, "lower_mark_eV": -8.1, "upper_mark_eV": -0.4}, "N 2p": {"electrons_per_atom": 2.9, "centre_eV": -5.4, "lower_mark_eV": -9.8, "upper_mark_eV": -0.9}, "H 1s": {"electrons_per_atom": 0.7, "centre_eV": -5.55, "lower_mark_eV": -10.0, "upper_mark_eV": -2.9}}, "shares_within_0.3_eV_of_the_valence_band_top_percent": {"O 2p": 74, "N 2p": 14, "C 2p": 7, "H 1s": 3, "Cd 4d": 1, "the rest": 1}, "shares_within_0.3_eV_of_the_conduction_band_bottom_percent": {"C 2p": 63, "N 2p": 26, "O 2p": 5, "H 1s": 1, "the rest": 4}, "shares_of_the_highest_filled_state_percent": {"O 2p": 75, "N 2p": 14, "C 2p": 6, "H 1s": 3, "Cd 4d": 1, "the rest": 1}, "shares_of_the_lowest_empty_state_percent": {"C 2p": 63, "N 2p": 27, "O 2p": 6, "H 1s": 1, "the rest": 4}}, "structure": {"cell": {"a": 7.107, "b": 7.577, "c": 8.949, "alpha": 80.71, "beta": 80.33, "gamma": 64.88}, "sites": [["Cd", "1a", 0, 0, 0], ["C", "2i", 0.0873, 0.6775, 0.7682], ["C", "2i", 0.1607, 0.4947, 0.7148], ["C", "2i", 0.2473, 0.5431, 0.9877], ["C", "2i", 0.281, 0.3303, 0.8052], ["C", "2i", 0.3243, 0.3564, 0.9441], ["C", "2i", 0.3537, 0.1215, 0.7753], ["C", "2i", 0.4598, 0.8347, 0.4795], ["C", "2i", 0.4625, 0.1524, 0.3756], ["O", "2i", 0.0204, 0.1733, 0.6005], ["O", "2i", 0.1983, 0.8523, 0.2036], ["O", "2i", 0.2729, 0.5787, 0.349], ["O", "2i", 0.3076, 0.0112, 0.8806], ["N", "2i", 0.1282, 0.7018, 0.9023], ["N", "2i", 0.1487, 0.7508, 0.3195], ["N", "2i", 0.4712, 0.0529, 0.648], ["H", "2i", 0.0069, 0.1903, 0.2983], ["H", "2i", 0.1215, 0.4843, 0.6057], ["H", "2i", 0.2818, 0.5677, 0.0938], ["H", "2i", 0.2889, 0.8986, 0.4939], ["H", "2i", 0.2918, 0.2234, 0.3859], ["H", "2i", 0.4195, 0.2319, 0.0163], ["H", "2i", 0.4742, 0.7762, 0.7218], ["H", "2i", 0.483, 0.3173, 0.5425]], "relaxed_in": "r²SCAN+rVV10", "starting_structure": "a measured one from the Crystallography Open Database"}, "ground_state": {"method": "r²SCAN+rVV10", "program": "our DFT code", "energy_above_hull_meV_per_atom": 371, "magnetic_order": "none"}, "run_times": {"this_property": ["Our DFT code, r²SCAN+rVV10 single point with density of states (47 atoms, 48 k-points, 504-point k-mesh for the density of states): 1.9 min on 16 vCPUs (AMD EPYC)."]}}